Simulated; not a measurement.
{"formula": "Li2CrV3O8", "space_group": "C2/c", "property": "refractive index and optical absorption", "method": {"name": "r²SCAN+U by independent particles, moved to HSE06's gap, without excitons, local fields, phonons or spin–orbit coupling", "program": "dft", "known_error": "We have no test on magnets, and in our tests on 54 other crystals with direct gaps over 1.2 eV, it missed the refractive index measured below the gap by 3% on average."}, "notes": ["HSE06 can hold up moments and open a false gap in a compound that is really a metal, as many with one d electron or a mixed valence are.", "The onsets share the error of HSE06's gap. In our tests on 44 magnetic insulators of 3d metals, HSE06 missed the measured gap, mostly an edge of absorption, by 0.7 eV on average, and was usually too wide.", "Coordinates of k are in the reciprocal axes of the conventional cell.", "The remaining notes are on the crystal's structure and ground state.", "In our tests on oxides, the gap in r²SCAN with a U missed measured ones by 0.5 eV on average, and was about as often too wide as too narrow.", "r²SCAN+U can choose the wrong magnetic order, or give one to a crystal that really has none."], "caution": "Some of these results are doubtful; see the notes after them.", "values": {"refractive_index_at_long_wavelengths": 2.46, "electronic_permittivity": 6.05, "refractive_index_at_589_nm": 1.98, "refractive_index_at_589_nm_by_polarisation": {"along b": 1.93, "at 6° from c": 2.3, "nearly perpendicular to the bc plane": 2.27}, "birefringence_at_long_wavelengths": 0.607, "birefringence_at_589_nm": 0.364, "abbe_number": null, "onset_of_direct_absorption_at_1_per_μm_eV": 1.59, "onset_above_band_gap_eV": 0.04, "onset_of_direct_absorption_at_10_per_μm_eV": 1.64, "direct_absorption_at_589_nm_per_μm": 31, "efficiency_of_an_ideal_solar_cell_0.5_μm_thick_by_direct_absorption_percent": 29.7}, "structure": {"cell": {"a": 10.05, "b": 5.956, "c": 9.904, "beta": 107.59}, "sites": [["Li", "8f", 0.1857, 0.2499, 0.3109], ["Cr", "4c", 0.25, 0.25, 0], ["V", "4a", 0, 0, 0], ["V", "4b", 0, 0.5, 0], ["V", "4e", 0, 0.7589, 0.25], ["O", "8f", 0.1071, 0.2579, 0.6225], ["O", "8f", 0.1119, 0.2511, 0.1065], ["O", "8f", 0.1174, 0.4767, 0.8841], ["O", "8f", 0.1208, 0.0267, 0.8772]], "relaxed_in": "r²SCAN+U (U = 1 eV on Cr and 1 eV on V)", "starting_structure": "a calculated one from the Materials Project"}, "ground_state": {"method": "r²SCAN+U", "program": "dft", "energy_above_hull_meV_per_atom": 22, "magnetic_order": "ferrimagnetic"}, "notes_on_the_results": {"notes": ["Every transition is moved up by 1.04 eV, which makes the least direct gap 1.59 eV, as in HSE06. The band gap in HSE06 is 1.55 eV, and without phonons nothing is absorbed between the two.", "The transition across r²SCAN+U's least direct gap, at the zone-boundary point k = (0.5, 0.5, 0), is weak: its Kane energy 2|p|²/m is 0.20 eV, as a mean over polarisations. No transition at that point up to 3.0 eV higher has a mean Kane energy of 1 eV. But absorption is strong just above that gap, so the transition across the least direct gap doesn't describe the edge.", "Some polarisation reaches 1 per μm at 1.59 eV, and at 1.95 eV all of them do, a spread of 0.36 eV. The first polarisation lies along c and the last perpendicular to the bc plane, 90° apart.", "Up to 9 eV, the mean ε₂, smoothed by 0.1 eV, has peaks of 6.6 at 2.0 eV and 8.8 at 8.3 eV.", "Light of 589 nm lies above the direct gap, so the index there is the real part of a complex one, which we haven't tested and which can change fast with the wavelength. The mean index doesn't rise from 656 nm to 486, where it is 2.92 and 1.81, so it has no Abbe number.", "Sunlight (AM1.5G) offers 27.4 mA/cm² above the band gap of 1.55 eV, of which a film 500 nm thick on a mirror, with no reflection at its front, absorbs 25.9. With only the radiative loss of a perfect absorber with that gap, a film's efficiency would be 29.7%. That is as uncertain as the absorption near the edge.", "The shift exceeds the gap that it corrects, so the strength of the absorption near the edge is uncertain. Where that absorption is strong, the index is uncertain too, even at long wavelengths. In a magnet one shift for all transitions is crude, and those within an ion's own shell, which colour many such crystals, are missing."]}, "run_times": {"this_property": ["HSE06 single point with band energies (28 atoms, 30 k-points, bands at 6 k-points, spin-polarised): 3.5 min on 16 vCPUs (Intel Xeon).", "r²SCAN+U single point with independent-particle optics (28 atoms, 192 k-points, 217 bands, k·p interpolation between the k-points, spin-polarised): 2.8 min on 16 vCPUs (Intel Xeon).", "r²SCAN+U single point with independent-particle optics (28 atoms, 192 k-points, 1 k-point for the optics, 74 empty bands, spin-polarised): 3.0 min on 16 vCPUs (Intel Xeon).", "Together these used 2.5 vCPU-hours."]}}